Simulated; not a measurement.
{"formula": "Ca2Nb2O7", "space_group": "C2/m", "property": "band gap", "method": {"name": "HSE06, without phonons or spin–orbit coupling, but for the values that name the coupling", "program": "dft"}, "notes": ["HSE06's band edges were sought on its k-mesh, at points where the ground state's bands lie at or near their edges, and where its own levels pointed to a narrower gap. So a place that symmetry doesn't fix is usually taken from those bands, and is only rough.", "Coordinates of k are in the reciprocal axes of the conventional cell."], "structure": {"cell": {"a": 6.793, "b": 9.64, "c": 5.471, "beta": 101.02}, "sites": [["Ca", "4g", 0, 0.312, 0], ["Nb", "4i", 0.2532, 0, 0.3938], ["O", "2c", 0, 0, 0.5], ["O", "4i", 0.4321, 0, 0.7093], ["O", "8j", 0.2298, 0.1592, 0.2078]], "relaxed_in": "r²SCAN", "starting_structure": "a calculated one from the Alexandria database"}, "values": {"band_gap_eV": 5.71, "gap_type": "indirect", "valence_top_at": "zone-boundary point k = (0, 1, 0.5)", "conduction_bottom_at": "near k = (0.45, 0.05, 0.42)", "least_direct_gap_eV": 5.8, "least_direct_gap_at": "near k = (0.47, 0, 0.19)", "band_gap_with_spin_orbit_eV": 5.7}, "measured": ["Measured on Ca2Nb2O7 (phase not stated): band gap 4.3 eV (powder)."], "ground_state": {"method": "r²SCAN", "program": "dft", "energy_above_hull_meV_per_atom": 30, "band_gap_eV": 4.6, "magnetic_order": "none"}, "notes_on_the_results": {"notes": ["The gap with spin–orbit coupling is HSE06's, less the 0.01 eV that the coupling takes from the gap in r²SCAN on this structure.", "The remaining notes are on the crystal's structure and ground state.", "The crystal lies 30 meV per atom above another structure of this formula, in space group Pna2_1."], "on_the_method": {"known_error": "In our tests on 35 oxides of early transition metals to which it gave over 4 eV, HSE06's gap was always wider than the measured one, mostly an edge of absorption, by 1.0 eV on average."}}, "run_times": {"this_property": ["HSE06 single point with band energies (11 atoms, 30 k-points, bands at 8 k-points): 9 s on 16 vCPUs (Intel Xeon).", "r²SCAN+SOC single point with band energies (11 atoms, 60 k-points, with a search for the band edges over many further k-points): 11 s on 16 vCPUs (AMD EPYC).", "Together these used 5.3 vCPU-minutes.", "Of these, the runs added for a study of the band edges with spin–orbit coupling (methods run: r²SCAN+SOC) used 2.9 vCPU-minutes.", "A calculation may also rest on runs that weren't added for it."]}}